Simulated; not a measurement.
{"formula": "RbTl4F5", "space_group": "I4/m", "property": "spin–orbit splittings at the band edges", "method": {"name": "r²SCAN with spin–orbit coupling", "program": "dft", "known_error": "In our tests on 11 semiconductors with no atom heavier than tellurium, r²SCAN's split-off energies were typically 5% under the measured ones (in Carrier and Wei, arXiv:cond-mat/0403409), while its gaps are usually too narrow, and its spin splittings have had only one test against measurement (Sakano et al., arXiv:1205.3005)."}, "notes": ["The bands, and so the gap, were made self-consistent with spin–orbit coupling, with no atom moved.", "The crystal has an inversion, which with time reversal keeps every level twofold, so no band's spins are split.", "Coordinates of k are in the reciprocal axes of the conventional cell.", "The remaining notes are on the crystal's structure and ground state.", "Without spin–orbit coupling, the gap in r²SCAN of a halide of Tl or Pb is typically about 10% too narrow.", "With spin–orbit coupling a gap in r²SCAN is usually too narrow, so it needn't be nearer the real one than the gap without."], "values": {"r²SCAN_gap_without_the_coupling_eV": 3.12, "r²SCAN_gap_with_the_coupling_eV": 2.92, "valence_top_at": "zone-boundary point k = (0.5, 0, 0.5)", "conduction_bottom_at": "zone-boundary point k = (0.5, 0, 0.5)", "valence_spin_splitting_meV": 0, "valence_spin_splitting_coefficient_α_eV_Å": 0, "conduction_spin_splitting_meV": 0, "conduction_spin_splitting_coefficient_α_eV_Å": 0}, "structure": {"cell": {"a": 8.83, "c": 5.58}, "sites": [["Rb", "2a", 0, 0, 0], ["Tl", "8h", 0.1998, 0.4028, 0], ["F", "2b", 0, 0, 0.5], ["F", "8h", 0.0933, 0.6935, 0]], "relaxed_in": "r²SCAN", "starting_structure": "a calculated one from the Alexandria database"}, "ground_state": {"method": "r²SCAN", "program": "dft", "energy_above_hull_meV_per_atom": 46, "magnetic_order": "none"}, "notes_on_the_results": {"notes": ["Without the coupling, neither edge is a threefold level that lies clear of the other bands, so no split-off energy is given."]}, "run_times": {"this_property": ["r²SCAN+SOC single point with band energies (10 atoms, 45 k-points, with a search for the band edges over many further k-points): 8 s on 16 vCPUs (Intel Xeon)."]}}